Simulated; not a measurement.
{"formula": "AgCoS2", "space_group": "R-3m", "property": "Raman spectrum", "method": {"name": "harmonic modes at Γ, from force constants, Born charges and Raman tensors by perturbation theory in r²SCAN, with Placzek's formula for a powder's areas at 532 nm and 300 K, off resonance", "program": "The DFT code, with our own scripts for the modes, their symmetries and their areas", "known_error": "In our tests on 40 insulators, half of 110 measured Raman lines were met within 1.4%, and nine in ten within 7%; the line of largest area was the one that is measured strongest in 8 of 10 crystals (whose spectra we took from memory), and no efficiency was set against a measured one."}, "notes": ["Strongest means of largest area. Widths aren't calculated, and a narrow line may stand taller.", "Only a few kinds of bond are examined in naming a mode's motion, so it may also stretch others.", "The remaining notes are on the crystal's structure and ground state.", "r²SCAN puts Cu's and Ag's filled d levels too high, so such a compound's gap is typically 0.6 to 1.1 eV too narrow, and can close."], "caution": "Some of these results are doubtful; see the notes after them.", "values": {"lines_allowed_by_symmetry": 2, "strongest_line_cm-1": 287, "strongest_line_percent_of_area": 100, "strongest_line_efficiency_1e-9_per_cm_per_sr": 7400, "total_efficiency_1e-9_per_cm_per_sr": 7400, "lines": [{"frequency_cm-1": 287, "symmetry": "Eg", "area_percent_of_strongest": 100, "kinetic_energy_and_motion": "S 100%"}, {"frequency_cm-1": 400, "symmetry": "A1g", "area_percent_of_strongest": "<1", "kinetic_energy_and_motion": "S 100%; stretches Ag–S and Co–S"}], "optical_modes_by_where_symmetry_allows_them": {"Raman": "A1g + Eg", "infrared": "2A2u + 2Eu"}, "mean_electronic_permittivity": 12.69}, "structure": {"cell": {"a": 3.349, "c": 21.201}, "sites": [["Ag", "3a", 0, 0, 0], ["Co", "3b", 0, 0, 0.5], ["S", "6c", 0, 0, 0.1125]], "relaxed_in": "r²SCAN", "starting_structure": "a calculated one from the Open Quantum Materials Database"}, "ground_state": {"method": "r²SCAN", "program": "dft", "energy_above_hull_meV_per_atom": 0, "magnetic_order": "none"}, "notes_on_the_results": {"notes": ["With a least direct gap of only 1.23 eV in r²SCAN, the Raman strengths are rough, and in our test a gap of 1.2 eV gave ZnO the wrong strongest line. They grow fast as a gap narrows, so any error in the gap shows in them, and a laser of 2.33 eV that is near the real gap, or above it, gives other strengths, by resonance.", "A separate calculation of its harmonic spectrum, by frozen waves, found no imaginary mode at its own wavevectors."]}, "run_times": {"this_property": ["r²SCAN DFPT Γ-point phonons, permittivity and Born charges with their ground state (4 atoms, 432 k-points, further k-points of its own for the field's response): 14 s on 16 vCPUs (AMD EPYC).", "r²SCAN DFPT Raman tensors and χ⁽²⁾ with their ground state (4 atoms, 7×7×7 k-mesh, 13×13×13 k-mesh for the density and further k-points of its own for the field's response): 34 s on 16 vCPUs (Intel Xeon).", "Together these used 13 vCPU-minutes."]}}